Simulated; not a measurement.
{"film": "amorphous In–Zn oxide (In:Zn = 1:3)", "defect": "one added H", "series": "Added H atoms in amorphous In–Zn oxide (In:Zn = 1:3), from site to site", "method": "Plane-wave PAW DFT in our DFT code, at the one k-point (¼, ¼, ¼) and at the film's own fixed lattice. r²SCAN found the structures, with the middle of a smooth cutoff at 330 eV in the searches and then at 540 eV. HSE06, DD-PBE0 and HISS are single points at those structures, at 510 eV. DD-PBE0 has 1/ε∞ = 0.252 of exact exchange, by the film's calculated ε∞, and HISS is a double range-separated hybrid. An even number of electrons was relaxed without spin, and then tested for a lower magnetic state in r²SCAN, but in the hybrids only at saddles with a narrow gap. \"HSE06, relaxed\" is no single point, but has each structure converged again in HSE06. At each charge DFT relaxed starting structures about the site, and for a full shell that stayed there a learned potential proposed more. The lowest form at the site was taken, which needn't be the lowest in the cell. Where hops were searched, it then settled, step by step, into any lower minimum that it reaches with its electrons kept, either over less than 0.2 eV or, if that minimum is no hop away, by a way no higher than its lowest hop. Values are for the settled form unless they say otherwise. H was searched throughout one sphere, of radius 3.5 Å about an O, so its forms lie at different places. At +1 it's a hydroxyl. At −1 it was searched as H⁻ on metal, and separately as a hydroxyl beside two electrons that metals trap within 4.2 Å of the H, and a level takes the lower of those in each method unless it says otherwise. That second search mostly began by drawing two metals together as the O between them made way. It had no learned potential, hops or settling, so how fast its form arises is unknown, and charge 0 wasn't started from it. A hop moves an O or H by over 1.5 Å to another site, or changes what an H is bonded to. It keeps any trapped electrons at every minimum and saddle on its way, and in r²SCAN has a barrier back of at least 0.15 eV. Its barrier is r²SCAN's highest saddle over the start, with no zero-point energy or correction for images. Where it has several, those within 0.1 eV of that one were tested too, and some lower ones, as where its prefactor is large. Its rate adds the waiting time over any of them that lengthens the wait by a quarter or more in some method. An untested one may still be the slowest. A rate is along that one way, and counts no time in any minimum but the start. A hop's end may fall further. A single hop may be undone, so these aren't the activation energies of diffusion. Climbing-image nudged elastic bands (NEBs) ran towards the likeliest neighbouring minima. A saddle was sought at each hump, and any that converged was relaxed down both sides, until saddles, or NEBs with no hump, joined the two ends, or a few rounds had run. The lowest hops found are given, with each sort of end in turn. Rates are from harmonic transition-state theory with quantum modes and no thermal expansion, times Skodje and Truhlar's tunnelling factor for a parabolic barrier. A prefactor is one saddle's rate divided by exp(−barrier/kT), so it includes the zero-point energy, which the barrier leaves out. Every method's rate has r²SCAN's prefactor, in which any other mode within 15 cm⁻¹ of zero counts as 15. The modes are the whole cell's, at the lower cutoff. Structures and charges are r²SCAN's. In, Ga and Zn count as bonded to O within 2.65, 2.35 and 2.5 Å, and to H within 2.45, 2.2 and 2.25. A bond to O is broken or made if it passes that by 0.15 Å on both sides. Coordinates are in Å from the O, the vacant site, the H or the middle of two H.", "film's_making": "The film is modelled by 7 cubic, periodic and stoichiometric cells of 153 atoms, with no surface and no hydrogen of their own. A learned potential cooled each from a melt, at 30 K/ps from 1,900 to 700 K, at no pressure. Most compositions were cooled more slowly, but those like this one then tend to crystallise. 3 more of this film's cells were dropped for beginning to crystallise. r²SCAN relaxed the cells to zero pressure, though a cube keeps a shear stress of about 1 GPa, and aged them: it put a vacancy (neutral, and +2) or a proton at each O, or a hydride beside each metal atom, relaxed, undid that and relaxed again, and kept any form that was over 0.04 eV lower with no O–O or metal–metal bond. A wider search can still find lower ones. A sputtered or ALD film isn't made so, and its structure may differ.", "known_errors": "At 34 sites r²SCAN's search was repeated with twice the effort and another seed. Of their 50 lowest barriers, 37 stayed within 0.05 eV. The rest moved by a median of 24%, and three several-fold, mostly as the defect began in another form. At the full cutoff and with opposite finite differences, 12 hops' r²SCAN prefactors moved by 0.08 of a decade (root mean square; 20%), but the harmonic approximation itself wasn't tested. Converged again in cells eight times as large, in r²SCAN at the lower cutoff, 61 barriers moved by 0.10 eV (root mean square; 12% of their mean), and most where the defect rearranges the film widely. Nine more had saddles whose filled level lay over r²SCAN's conduction edge or within 0.3 eV of it, and at least four of those ionised. Even with their electrons kept at the defect, the nine fell by 25% on average (17% in HSE06 at those structures), and two by over 75%. At the same structures, 31 r²SCAN barriers differed in VASP by 0.05 eV (root mean square; 6%). Against the RPA at the same structures, 36 barriers of defects with H were on average 12% lower in r²SCAN, and 7 to 8% in HSE06 and DD-PBE0, while HISS's scattered by 12%. For 24 of bare vacancies, the root mean square difference was 5% in HSE06 and DD-PBE0, 10% in r²SCAN and 14% in HISS. ", "lab_check": "We found no measurement of single hops in a film, or of H⁻'s, so only H⁺'s long-range diffusion was tested. For H⁺ in crystalline In₂O₃, HSE06's diffusivity at 450 °C was 6 times the measured one, within our bar of 30 times, but its activation energy was 44% (0.21 eV) too high, which misses our bar of 25%. In amorphous InGaZnO₄, HSE06's diffusivity (a geometric mean of eight cells) was off from four measured ones by a factor of 12 (from the logarithms' root mean square), within the bar of 30, being about 12 times too low at 100 °C and 19 times too high at 400. Its activation energy was 54% (0.44 eV) over the slope through those four, which misses the bar of 25%, and the other methods' were 46 to 68% over. The search was widened after the first comparison, in which HSE06 had a factor of 14 and 61%. The four are from one study, by way of a later paper's figure, of films rich in H whose ratio we took to be 1:1:1, and don't lie on one line: deuterium's slope up to 200 °C is 0.89 eV, and H's from 300 °C is 1.29. In crystalline ZnO, where we set no bar as measured slopes disagree, HSE06's diffusivity at 300 °C was about 85 times two measured ones, which traps may lower. Models of films' anneals and transistors' drift that were built on like calculations have missed their tests against measurements.", "cell": {"atoms": "In18 Zn54 O81", "side_Å": 12.39, "film's_density_g/cm³": 6.03}, "site": "cell 3, site 77, an O that was chosen at random, apart from its cell's others", "charges": [{"charge": "+1", "start": {"hydrogen_is": "a hydroxyl", "hydrogen": [{"nearest_O_Å": 0.993, "next_O_Å": 1.64, "between_those_O_Å": 2.63, "nearest_O's_metals": "Zn at 2.02 Å (4 O), In at 2.23 Å (6 O), In at 2.50 Å (6 O)", "Bader_charge_e": 0.59}]}, "search": "19 relaxations at neighbouring places, 35 NEBs and 41 saddles", "hops": [{"hop": "the proton moves to another O", "saddles_on_the_way": 1, "H_moves_Å": [3.04], "film's_change": {"furthest_move": "O by 1.33 Å", "move_over_0.5_Å": "1 O and 1 Zn", "bonds_broken": "1 Zn–O", "bonds_made": "3 Zn–O"}, "saddle": {"its_unstable_mode_moves_most": "H", "hydrogen": [{"nearest_O_Å": 1.12, "next_O_Å": 1.33, "between_those_O_Å": 2.39, "nearest_O's_metals": "Zn at 2.02 Å (4 O), Zn at 2.14 Å (5 O), Zn at 2.20 Å (4 O), In at 2.27 Å (6 O)", "Bader_charge_e": 0.6}], "atoms_within_3.5_Å_of_the_moving_H_xyz": "H 0.00 0.00 0.00; O 0.85 -0.60 0.40; O -1.12 0.71 0.12; Zn -0.17 0.29 1.91; Zn -0.30 -1.86 -1.00; Zn 2.01 0.32 -1.15; O 0.68 -0.76 -2.23; Zn -1.00 2.64 -0.07; Zn -2.87 0.54 -0.68; O -2.01 -2.36 -0.33; O 2.52 1.90 -0.24; O -1.26 -1.03 2.76; In 2.28 -2.37 0.45; Zn -2.57 -1.52 1.45; Zn -0.81 -0.05 -3.26; O 0.61 1.69 2.93", "imaginary_wavenumber_cm⁻¹": 397}, "end": {"hydrogen_is": "a hydroxyl", "hydrogen": [{"nearest_O_Å": 0.97, "next_O_Å": 2.28, "between_those_O_Å": 2.73, "nearest_O's_metals": "Zn at 2.01 Å (4 O), Zn at 2.01 Å (4 O), Zn at 2.16 Å (4 O)", "Bader_charge_e": 0.56}]}, "end_over_the_start_eV": {"r²SCAN": -0.08, "HSE06": -0.2, "DD-PBE0": -0.2, "HISS": -0.36, "HSE06, relaxed": -0.2}, "barrier_eV": {"r²SCAN": 0.59, "HSE06": 0.52, "DD-PBE0": 0.52, "HISS": 0.45, "HSE06, relaxed": 0.52}, "barrier's_range_across_methods": {"eV": 0.13, "percent_of_their_mean": 26}, "zero-point_change_eV": -0.07, "rates": {"100 °C": {"prefactor_THz": 37.0, "log10_of_the_rate_per_second": {"r²SCAN": 5.6, "HSE06": 6.6, "DD-PBE0": 6.5, "HISS": 7.4, "HSE06, relaxed": 6.6}, "range_in_decades": 1.8, "H's_rate_over_D's": 2.9}, "250 °C": {"prefactor_THz": 18.0, "log10_of_the_rate_per_second": {"r²SCAN": 7.6, "HSE06": 8.3, "DD-PBE0": 8.2, "HISS": 8.9, "HSE06, relaxed": 8.3}, "range_in_decades": 1.3, "H's_rate_over_D's": 2.1}, "400 °C": {"prefactor_THz": 12.0, "log10_of_the_rate_per_second": {"r²SCAN": 8.7, "HSE06": 9.2, "DD-PBE0": 9.2, "HISS": 9.7, "HSE06, relaxed": 9.2}, "range_in_decades": 1.0, "H's_rate_over_D's": 1.8}}}, {"hop": "the proton moves to another O", "saddles_on_the_way": 2, "H_moves_Å": [2.06], "film's_change": {"furthest_move": "O by 1.35 Å", "move_over_0.5_Å": "4 O and 1 Zn", "bonds_broken": "1 In–O and 3 Zn–O", "bonds_made": "1 In–O and 4 Zn–O"}, "saddle": {"its_unstable_mode_moves_most": "H", "hydrogen": [{"nearest_O_Å": 1.214, "next_O_Å": 1.28, "between_those_O_Å": 2.49, "nearest_O's_metals": "Zn at 1.94 Å (4 O), Zn at 2.08 Å (4 O), In at 2.44 Å (5 O)", "Bader_charge_e": 0.6}], "atoms_within_3.5_Å_of_the_moving_H_xyz": "H 0.00 0.00 0.00; O -0.40 1.09 0.36; O 0.31 -1.18 -0.40; Zn -2.11 0.37 -0.21; Zn 1.53 1.72 0.86; Zn 2.28 -1.15 -0.34; O -2.16 -1.13 1.12; In -0.55 -2.39 1.13; O 2.48 0.04 1.23; O 0.13 0.24 -2.82; Zn 0.68 2.00 -2.13; In -0.50 -1.77 -2.40; O -2.41 -0.98 -1.60; O 2.01 2.63 -0.73; In 1.43 -0.33 3.10; O 1.02 1.77 2.81; In -0.95 2.45 2.31", "imaginary_wavenumber_cm⁻¹": 1038}, "end": {"hydrogen_is": "a hydroxyl", "hydrogen": [{"nearest_O_Å": 0.974, "next_O_Å": 2.27, "between_those_O_Å": 3.22, "nearest_O's_metals": "Zn at 2.02 Å (4 O), In at 2.20 Å (5 O), In at 2.26 Å (6 O)", "Bader_charge_e": 0.57}]}, "end_over_the_start_eV": {"r²SCAN": 0.34, "HSE06": 0.25, "DD-PBE0": 0.25, "HISS": 0.1, "HSE06, relaxed": 0.26}, "barrier_eV": {"r²SCAN": 0.8, "HSE06": 0.74, "DD-PBE0": 0.75, "HISS": 0.65, "HSE06, relaxed": 0.75}, "barrier's_range_across_methods": {"eV": 0.15, "percent_of_their_mean": 20}, "zero-point_change_eV": -0.07, "other_saddles_that_slow_it": [{"over_r²SCAN's_highest_eV": {"r²SCAN": -0.04, "HSE06": -0.05, "DD-PBE0": -0.05, "HISS": -0.05}, "imaginary_wavenumber_cm⁻¹": 80, "zero-point_change_eV": 0.03, "prefactor_THz": {"100 °C": 2.1, "250 °C": 2.7, "400 °C": 3.1}}], "rates": {"100 °C": {"prefactor_THz": 24.0, "log10_of_the_rate_per_second": {"r²SCAN": 1.9, "HSE06": 2.8, "DD-PBE0": 2.8, "HISS": 4.1, "HSE06, relaxed": 2.7}, "range_in_decades": 2.1, "H's_rate_over_D's": 1.9}, "250 °C": {"prefactor_THz": 8.4, "log10_of_the_rate_per_second": {"r²SCAN": 4.9, "HSE06": 5.5, "DD-PBE0": 5.4, "HISS": 6.4, "HSE06, relaxed": 5.4}, "range_in_decades": 1.5, "H's_rate_over_D's": 1.8}, "400 °C": {"prefactor_THz": 5.0, "log10_of_the_rate_per_second": {"r²SCAN": 6.4, "HSE06": 6.9, "DD-PBE0": 6.9, "HISS": 7.6, "HSE06, relaxed": 6.8}, "range_in_decades": 1.2, "H's_rate_over_D's": 1.7}}, "notes": ["Its rates, and H's over D's (in r²SCAN), count the other saddle given too, while the barrier and the prefactor beside them are those of r²SCAN's highest alone. A height over it is from single points at both saddles, as the search left them, with spin tested only at a narrow gap. Relaxed HSE06 takes HSE06's."]}, {"hop": "the proton moves to another O", "saddles_on_the_way": 4, "at_the_highest": "H turns on its O", "H_moves_Å": [5.02], "film's_change": {"furthest_move": "O by 1.14 Å", "move_over_0.5_Å": "1 O and 1 Zn", "bonds_broken": "1 Zn–O", "bonds_made": "2 Zn–O"}, "saddle": {"its_unstable_mode_moves_most": "H", "hydrogen": [{"nearest_O_Å": 0.982, "next_O_Å": 1.65, "between_those_O_Å": 2.47, "nearest_O's_metals": "Zn at 2.02 Å (4 O), In at 2.20 Å (6 O), In at 2.24 Å (6 O), Zn at 2.42 Å (4 O)", "Bader_charge_e": 0.59}], "atoms_within_3.5_Å_of_the_moving_H_xyz": "H 0.00 0.00 0.00; O 0.20 0.38 -0.89; O -0.33 0.56 1.52; Zn -1.86 0.77 0.32; In 2.03 0.62 0.38; Zn -1.07 -0.81 -1.92; O -2.46 -0.87 -0.54; O 2.36 -1.44 0.16; O -0.19 -2.48 -1.40; Zn -1.31 -2.58 0.24; In 0.55 -0.99 2.75; In 1.22 0.99 -2.74; O -0.31 -2.69 1.87; O 1.81 2.79 0.66; O 2.31 0.47 2.45; O -2.34 2.45 -0.49", "imaginary_wavenumber_cm⁻¹": 410}, "end": {"hydrogen_is": "a hydroxyl", "hydrogen": [{"nearest_O_Å": 0.986, "next_O_Å": 1.78, "between_those_O_Å": 2.65, "nearest_O's_metals": "Zn at 2.10 Å (4 O), In at 2.17 Å (6 O), In at 2.19 Å (6 O), Zn at 2.25 Å (4 O)", "Bader_charge_e": 0.61}]}, "end_over_the_start_eV": {"r²SCAN": 0.3, "HSE06": 0.25, "DD-PBE0": 0.25, "HISS": 0.2, "HSE06, relaxed": 0.22}, "barrier_eV": {"r²SCAN": 1.02, "HSE06": 0.98, "DD-PBE0": 0.99, "HISS": 0.96, "HSE06, relaxed": 0.99}, "barrier's_range_across_methods": {"eV": 0.06, "percent_of_their_mean": 6}, "zero-point_change_eV": -0.02, "rates": {"100 °C": {"prefactor_THz": 41.0, "log10_of_the_rate_per_second": {"r²SCAN": -0.2, "HSE06": 0.3, "DD-PBE0": 0.3, "HISS": 0.7, "HSE06, relaxed": 0.3}, "range_in_decades": 0.8, "H's_rate_over_D's": 1.5}, "250 °C": {"prefactor_THz": 40.0, "log10_of_the_rate_per_second": {"r²SCAN": 3.8, "HSE06": 4.1, "DD-PBE0": 4.1, "HISS": 4.4, "HSE06, relaxed": 4.1}, "range_in_decades": 0.6, "H's_rate_over_D's": 1.4}, "400 °C": {"prefactor_THz": 40.0, "log10_of_the_rate_per_second": {"r²SCAN": 6.0, "HSE06": 6.2, "DD-PBE0": 6.2, "HISS": 6.4, "HSE06, relaxed": 6.2}, "range_in_decades": 0.5, "H's_rate_over_D's": 1.3}}}]}, {"charge": "−1", "start": {"hydrogen_is": "H on metal", "hydrogen": [{"nearest_O_Å": 2.675, "its_metals": "Zn at 1.61 Å (3 O), Zn at 1.92 Å (4 O)", "Bader_charge_e": -0.43}]}, "search": "22 relaxations at neighbouring places, 15 NEBs and 21 saddles", "ionising": "It can give electrons to the conduction band, as it becomes a hydroxyl. In r²SCAN the lowest such way found has its top 1.07 eV over the start. That is only an upper bound, and has no rate, since the band lies well over its true edge at this k-point.", "hops": [{"hop": "H moves among the metals", "saddles_on_the_way": 2, "H_moves_Å": [2.3], "film's_change": {"furthest_move": "O by 1.47 Å", "move_over_0.5_Å": "4 O, 2 Zn and 1 In", "bonds_broken": "5 Zn–O", "bonds_made": "2 In–O and 4 Zn–O"}, "saddle": {"its_unstable_mode_moves_most": "H", "hydrogen": [{"nearest_O_Å": 2.394, "its_metals": "Zn at 1.73 Å (4 O), Zn at 2.00 Å (4 O), Zn at 2.01 Å (3 O)", "Bader_charge_e": -0.44}], "atoms_within_3.5_Å_of_the_moving_H_xyz": "H 0.00 0.00 0.00; Zn 1.45 -0.90 0.28; Zn -0.39 -1.12 -1.61; Zn -1.07 1.62 0.54; O -0.66 0.80 -2.16; O 0.10 -1.21 2.08; O -2.29 -0.96 -0.73; O 2.12 -0.13 -1.51; Zn 1.07 0.47 2.39; Zn 1.05 1.55 -2.00; O 0.37 2.17 1.70; In -2.05 -1.27 1.45; O 2.69 0.31 1.20; O -2.30 0.79 1.81; O -0.28 -3.11 -1.21; In -2.72 0.84 -1.85", "imaginary_wavenumber_cm⁻¹": 166}, "end": {"hydrogen_is": "H on metal", "hydrogen": [{"nearest_O_Å": 2.503, "its_metals": "Zn at 1.68 Å (3 O), Zn at 1.70 Å (3 O)", "Bader_charge_e": -0.45}]}, "end_over_the_start_eV": {"r²SCAN": 0.6, "HSE06": 0.65, "DD-PBE0": 0.65, "HISS": 0.79, "HSE06, relaxed": 0.64}, "barrier_eV": {"r²SCAN": 0.95, "HSE06": 1.04, "DD-PBE0": 1.04, "HISS": 1.26, "HSE06, relaxed": 1.04}, "barrier's_range_across_methods": {"eV": 0.3, "percent_of_their_mean": 28}, "zero-point_change_eV": -0.1, "rates": {"100 °C": {"prefactor_THz": 3900.0, "log10_of_the_rate_per_second": {"r²SCAN": 2.7, "HSE06": 1.6, "DD-PBE0": 1.5, "HISS": -1.4, "HSE06, relaxed": 1.6}, "range_in_decades": 4.1, "H's_rate_over_D's": 1.2}, "250 °C": {"prefactor_THz": 2600.0, "log10_of_the_rate_per_second": {"r²SCAN": 6.2, "HSE06": 5.4, "DD-PBE0": 5.4, "HISS": 3.3, "HSE06, relaxed": 5.4}, "range_in_decades": 2.9, "H's_rate_over_D's": 1.2}, "400 °C": {"prefactor_THz": 2200.0, "log10_of_the_rate_per_second": {"r²SCAN": 8.2, "HSE06": 7.6, "DD-PBE0": 7.5, "HISS": 5.9, "HSE06, relaxed": 7.6}, "range_in_decades": 2.3, "H's_rate_over_D's": 1.1}}, "notes": ["Its prefactor is unusually large, as the modes are much softer at the saddle. The harmonic rate may be too high, or another of its saddles may limit it."]}, {"hop": "from H on metal to a hydroxyl", "saddles_on_the_way": 2, "H_moves_Å": [2.46], "film's_change": {"furthest_move": "O by 0.89 Å", "move_over_0.5_Å": "2 O and 1 Zn", "bonds_broken": "2 Zn–O", "bonds_made": "1 Zn–O"}, "saddle": {"its_unstable_mode_moves_most": "H", "hydrogen": [{"nearest_O_Å": 1.526, "its_metals": "Zn at 1.63 Å (3 O), Zn at 1.73 Å (4 O)", "Bader_charge_e": -0.11}], "atoms_within_3.5_Å_of_the_moving_H_xyz": "H 0.00 0.00 0.00; O 0.99 0.77 -0.87; Zn 0.06 -0.39 1.58; Zn -1.61 -0.51 -0.34; O -1.85 1.72 -0.27; Zn -0.12 2.59 -0.64; In 2.13 -0.96 -1.45; O 1.45 0.86 2.22; O -1.35 -0.76 -2.43; In 2.47 1.53 0.52; Zn 0.16 -2.95 0.53; O 1.03 -2.06 1.97; O -1.65 -2.59 -0.20; O 0.93 -2.64 -1.29; Zn 0.01 0.41 -3.33; O 3.32 -0.54 0.28; O -1.05 -0.31 3.27", "imaginary_wavenumber_cm⁻¹": 691}, "end": {"hydrogen_is": "a hydroxyl", "hydrogen": [{"nearest_O_Å": 0.989, "next_O_Å": 2.46, "between_those_O_Å": 2.96, "nearest_O's_metals": "In at 2.23 Å (6 O), In at 2.26 Å (5 O), Zn at 2.32 Å (5 O)", "Bader_charge_e": 0.46}], "trapped_electrons": {"of_the_highest_filled_level": "Zn with 3 O has 14% (and gains 0.45 e), Zn with 4 O has 11% (and gains 0.32 e)", "closest_of_those_metals": "Zn–Zn at 2.50 Å, against 2.66 in the perfect film"}}, "end_over_the_start_eV": {"r²SCAN": 0.64, "HSE06": 0.77, "DD-PBE0": 0.81, "HISS": 1.12, "HSE06, relaxed": 0.74}, "barrier_eV": {"r²SCAN": 1.32, "HSE06": 1.46, "DD-PBE0": 1.47, "HISS": 1.68, "HSE06, relaxed": 1.46}, "barrier's_range_across_methods": {"eV": 0.36, "percent_of_their_mean": 24}, "zero-point_change_eV": -0.06, "other_saddles_that_slow_it": [{"over_r²SCAN's_highest_eV": {"r²SCAN": -0.16, "HSE06": -0.21, "DD-PBE0": -0.22, "HISS": -0.35}, "imaginary_wavenumber_cm⁻¹": 29, "zero-point_change_eV": 0.01, "prefactor_THz": {"100 °C": 3.2, "250 °C": 4.2, "400 °C": 4.8}}], "rates": {"100 °C": {"prefactor_THz": 76.0, "log10_of_the_rate_per_second": {"HSE06": -5.9, "DD-PBE0": -6.0, "HISS": -8.8, "HSE06, relaxed": -5.9}, "range_in_decades": 2.9, "H's_rate_over_D's": 1.6}, "250 °C": {"prefactor_THz": 51.0, "log10_of_the_rate_per_second": {"HSE06": -0.4, "DD-PBE0": -0.5, "HISS": -2.5, "HSE06, relaxed": -0.4}, "range_in_decades": 2.1, "H's_rate_over_D's": 1.3}, "400 °C": {"prefactor_THz": 43.0, "log10_of_the_rate_per_second": {"HSE06": 2.6, "DD-PBE0": 2.5, "HISS": 1.1, "HSE06, relaxed": 2.6}, "range_in_decades": 1.6, "H's_rate_over_D's": 1.2}}, "notes": ["At the saddle, in r²SCAN, the highest filled level lies over the conduction edge or within 0.3 eV of it, so in a larger cell the band may take its electrons.", "At the end, in r²SCAN, HSE06, HISS and relaxed HSE06, the highest filled level lies over the conduction edge or within 0.3 eV of it, so in a larger cell the band may take its electrons.", "Its rates, and H's over D's (in r²SCAN), count the other saddle given too, while the barrier and the prefactor beside them are those of r²SCAN's highest alone. A height over it is from single points at both saddles, as the search left them, with spin tested only at a narrow gap. Relaxed HSE06 takes HSE06's."]}]}], "note_on_the_runs": "A run of rough relaxations has up to four, with the time of all and the steps of the longest.", "run_times": ["rough r²SCAN relaxations of a search, in our DFT code, 13 runs (154 atoms): 79 to 555 s each on 8 vCPUs (AMD EPYC).", "rough r²SCAN bands, with their saddles and descents, in our DFT code, 50 runs (154 atoms): 83 to 2,097 s each on 8 vCPUs (AMD EPYC, Intel Xeon).", "r²SCAN saddle search and single point, in our DFT code, 6 runs (154 atoms): 159 to 516 s each on 8 vCPUs (AMD EPYC).", "single points in HSE06, DD-PBE0, HISS, with the search for lower states, in our DFT code, 9 runs (154 atoms): 34 to 79 s each on one H200.", "HSE06 saddle search and single point, in our DFT code, 5 runs (154 atoms): 22 to 26 s each on one H200.", "r²SCAN relaxation and single point, in our DFT code, 5 runs (154 atoms): 116 to 246 s each on 8 vCPUs (AMD EPYC).", "HSE06 relaxation and single point, in our DFT code, 5 runs (154 atoms): 17 to 19 s each on one H200.", "the whole cell's rough r²SCAN force constants, by finite differences, in our DFT code, 7 runs (154 atoms): 132 to 147 s each on one H200.", "single points in HSE06, DD-PBE0, HISS, with the search for lower states, in our DFT code (154 atoms): 36 s on one H100.", "the whole cell's rough r²SCAN force constants, by finite differences, in our DFT code, 2 runs (154 atoms): 169 to 180 s each on one H100.", "single points in r²SCAN, HSE06, DD-PBE0, HISS, with the search for lower states, in our DFT code, 5 runs (154 atoms): 42 to 97 s each on one H100."]}